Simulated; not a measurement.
{"formula": "NbNi2Pt8", "space_group": "C2/m", "property": "magnetic ground state among collinear orders", "method": {"name": "r²SCAN", "program": "dft", "known_error": "On metals of V to Ni other than oxides and halides in our tests, it told rightly whether a magnet has a net moment or is an antiferromagnet in 82 of 96, made strong magnets' net moments 14% too large on average, and gave moments to 13 of 22 that have no magnetic order. Its competing phases and elements may have used any of our builds. Put on one zero, their energies agreed within 0.13 meV per atom in nine of ten, but about one magnetic run in fifty ended in another state."}, "notes": ["The moments are spins alone, and a site's is that within a sphere whose radius is about 0.4 of its atom's shortest bond.", "A label such as Pt1 counts that element's sites, in the structure's order.", "The values with spin–orbit coupling rest on a further run, with no atom moved and the spins started along c. All the others leave it out.", "Moments that are too large can reverse the polarisation's sign, as they do in iron.", "In our tests r²SCAN made most magnetic metals' net moments too large, a few by over half. A weak moment can be several times too large, and even a large one may not be real."], "caution": "Some of these results are doubtful; see the notes after them.", "structure": {"cell": {"a": 13.951, "b": 3.921, "c": 6.189, "beta": 106.46}, "sites": [["Nb", "2a", 0, 0, 0], ["Ni", "4i", 0.2772, 0, 0.3661], ["Pt", "4i", 0.0997, 0, 0.4511], ["Pt", "4i", 0.1828, 0, 0.9192], ["Pt", "4i", 0.3621, 0, 0.812], ["Pt", "4i", 0.4526, 0, 0.2747]], "relaxed_in": "r²SCAN", "starting_structure": "a calculated one from the Alexandria database"}, "values": {"magnetic_order": "ferromagnetic", "kind_of_order_is_decided_in_this_method": false, "net_moment_μB_per_formula_unit": 2.82, "magnetisation_T": 0.2, "site_moments_μB": {"Nb": -0.07, "Ni": 0.97, "Pt1": 0.19, "Pt2": 0.13, "Pt3": 0.15, "Pt4": 0.11}, "spin_polarisation_at_fermi_level_percent": -21, "with_spin_orbit": {"sizes_of_spin_moments_μB": {"Ni": 0.92, "Pt": 0.13}, "net_spin_moment_μB_per_formula_unit": 2.62}, "without_it_on_the_same_k_points": {"sizes_of_spin_moments_μB": {"Ni": 0.96, "Pt": 0.14}, "net_spin_moment_μB_per_formula_unit": 2.77}, "list_of_orders": [{"order": "parallel spins", "energy_meV_per_magnetic_atom": 0}, {"order": "spins opposed in none of the Ni–Ni pairs at 2.81 Å, all at 4.80 Å and none at 5.96 Å", "energy_meV_per_magnetic_atom": 1.1}, {"order": "spins opposed in none of the Ni–Ni pairs at 2.81 Å, none at 4.80 Å and all at 5.96 Å", "energy_meV_per_magnetic_atom": 5.8}, {"order": "spins opposed in none of the Ni–Ni pairs at 2.81 Å, all at 4.80 Å and all at 5.96 Å", "energy_meV_per_magnetic_atom": 7.6}, {"order": "spins opposed in all of the Ni–Ni pairs at 2.81 Å, all at 4.80 Å and all at 5.96 Å", "energy_meV_per_magnetic_atom": 16.0}]}, "ground_state": {"method": "r²SCAN", "program": "dft", "energy_above_hull_meV_per_atom": 47}, "notes_on_the_results": {"notes": ["By their coarse meshes of k-points, the list's energies can be several meV off.", "The polarisation is averaged over about 0.1 eV, and is negative since it favours the minority spin.", "The magnetic order is undecided, since the lowest states are too close to rank with confidence. One of them has opposed spins and no net moment, and the values are for another.", "This is the lowest state found from 14 collinear starts. The list's distances and energies, per Ni, are from rougher runs with fewer k-points, on the structure relaxed from parallel spins. With the two compared states relaxed and with the full k-points, the best other state lies 0.7 meV per Ni higher. The list leaves out further states, from +12.8 up."]}}